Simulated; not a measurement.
{"subject": "A step of wet etching: the Si–O bond of Si(CH₂SiH₃)(OH)₂–OSiH₃, attacked in water by HF, with 3 further water molecules", "context": "The cluster is a free molecule that stands for one site of a low-k film or a silane's monolayer, with no lattice to hold it. The etchant is met in dilute HF. Clusters and etchants are crossed systematically, so this needn't be a workable etch, and one step's rate isn't a film's etch rate.", "cluster_smiles": "O[Si:1](O)(C[SiH3])[O:2][SiH3]", "etchant_smiles": "[FH:3]", "numbered_atoms": "1 is the centre, 2 leaves it, and 3 or an atom like it attacks. Protons on N, O, S and halogens are free to move, so the names are of the starting forms.", "total_charge": 0, "method": {"search": "A learned potential (OrbMol-v2), with a correction for the solvent that we fitted to DFT, searched at random for the complexes, intermediates and saddles, with protons passing directly or by way of the other molecules. It kept only paths on which the named etchant breaks the named bond, though a water may bind the centre too, and which leave the cluster's other bonds whole. So an attack by another of the molecules, on another bond or on a capping group may be faster. Most of that search ran on a quicker network that we taught to copy the potential, which then refined the lowest. All structures are closed shells, so no path by way of radicals, or of the solid's own electrons and holes, was searched.", "structures_and_vibrations": "B3LYP-D4 in PySCF, in a C-PCM continuum of water with SMD's radii (but at least 2 Å for metals), then converged the lowest candidates, followed each saddle downhill to both its ends by relaxations in short steps, and gave the vibrations, by differences of its forces. Its basis is def2-SVP on H to F, and def2-TZVP on heavier atoms without the main groups' f functions, with diffuse functions on N, chalcogens and halogens. Every structure, vibration and energy here is from DFT or beyond. ", "energies": "Final energies are single points by PySCF, in the def2-TZVPD basis with density fitting, in SMD's continuum of water at 25 °C, with SMD18's radii for Br and I and at least 2 Å for each metal. Elements past Kr have def2's scalar-relativistic core potentials, and there is no other relativity, no spin–orbit coupling and no counterpoise correction. The second continuum is C-PCM, with 1.2 times the van der Waals radii (1.32 Å for H, and at least 2.4 Å for metals) and no surface tensions. The values in a vacuum are on the same structures. There most ions with two or more negative charges don't bind their last electrons, which only the basis holds in. CCSD(T) is a composite estimate of its basis limit in a vacuum, with ωB97M-V's solvation energy added: Hartree–Fock in quadruple zeta, MP2's correlation extrapolated from triple and quadruple zeta (both by PySCF), and Psi4's DLPNO-CCSD(T) less its local MP2 in triple zeta, with its normal cut-offs, but for a tight one on pairs and looser ones on triples. The bases are jun-cc-pV(n+d)Z for H, B to F and Al to Cl, cc-pwCVnZ for the d block, and aug-cc-pwCVnZ less its highest diffuse shell for the heavier p block, with core potentials from Cu on. The d block's outer cores and the heavier p block's d shells are correlated, and other cores are frozen. On 14 small reactions of ours, the local approximation was 0.014 eV (0.6% of their mean size) from canonical CCSD(T) on average, and at most 0.04 eV (3%), and bound every complex a little too weakly.", "charges_and_bond_orders": "Charges, Wiberg's bond orders (both in intrinsic atomic orbitals) and frontier levels are ωB97M-V's in SMD. Atoms are numbered by their lines in that point's own structure, and angles are in degrees.", "free_energies": "A free energy adds to each method's energy the zero-point and thermal terms of a rigid rotor and harmonic oscillator, with Grimme's free-rotor entropy for soft modes, at 1 mol/L. Each state is the lowest arrangement that was found for it, with no symmetry number or entropy of conformers, so values are for one bond. Changes of conformer and of hydrogen bonds, the moves of protons away from an intermediate's centre or within the reactants' and products' complexes, and a metal's uptake of water are all taken to be fast.", "barriers_and_rates": "The barrier is the largest rise in free energy along the path, from the separate reactants, their complex, or any intermediate that is reached before that rise's top. B3LYP-D4, with estimated thermal terms, judges which minima off the path are so reached. But where such a minimum seemed deep enough to raise the barrier, and its way in lay within about 30 kJ/mol of that top, ωB97M-V at 25 °C settles it for all methods. Every method's barrier is along the path that is lowest by ωB97M-V, which needn't be its own lowest. Rates are Eyring's, with no tunnelling or recrossing. The continuum is that of pure water at 25 °C at every temperature, which is a rough stand-in for a hot or concentrated bath, and its own entropy is counted in the energy. Bringing molecules together costs a gas's entropy here, so a barrier from the separate reactants probably grows too fast with temperature, by roughly 15 kJ/mol in 100 K, and these rates give no reliable activation energy."}, "known_errors": "These calculations missed their check against measurements, in every method. On 31 measured rates of molecules in water, ωB97M-V's barriers are 13 kJ/mol (17%) off on average, which is over a hundredfold in rate. It orders 49 of 53 clearly different pairs of molecules' rates rightly, but its differences are about as far off as the measured ones are large. Against 19 etch rates of Si, Ge and their compounds, each taken as one site's barrier, it's 27 kJ/mol (30%) off, and orders only 16 of 21 clear pairs rightly, so it doesn't predict selectivities. Its 22 activation energies are 30 kJ/mol (51%) too low on average. No molecule tested an oxidation, fluoride's attack on Si, or any bond of Si or Ge but Si–O, and nothing tested HfO₂, ZrO₂, a low-k film or any III–V compound but AlN. For Si–O bonds, ωB97M-V's barriers are 13 kJ/mol (19%) too high on average for four methylsiloxanes with H₃O⁺ and OH⁻, but 30 (30%) too low against six etch rates of silica. In our own tests, three new searches in place of the one, with an earlier and less thorough way of following them up, moved 102 barriers by 4 kJ/mol (6%) on average, 13 of them by over 10, and by at most 26. Converging and vibrating the structures again in a triple-zeta basis on every atom moved 21 smaller cases' barriers by 1.2 kJ/mol (1.4%) on average, and by at most 4. The forces leave out the grid's response. Adding it, on a finer grid, moved 34 structures' free energies by 0.3 kJ/mol on average (0.4% of a typical barrier), and by at most 3.", "separate_reactants": {"about": "The zero of every level is the cluster alone at 1 mol/L, and the etchant together with its waters at 1 mol/L, each in the continuum.", "cluster": {"centre": "Si2", "centre's_charge": 1.86, "centre's_neighbours": [{"atoms": "Si2–O6", "group": "O(Si), which leaves", "length_ang": 1.63, "bond_order": 0.72, "charge": -1.02, "hydrogen_bonds_accepted": 0}, {"atoms": "Si2–O1", "group": "OH", "length_ang": 1.647, "bond_order": 0.75, "charge": -0.91, "hydrogen_bonds_accepted": 0, "angle_from_the_leaving_atom": 110}, {"atoms": "Si2–O3", "group": "OH", "length_ang": 1.649, "bond_order": 0.75, "charge": -0.91, "hydrogen_bonds_accepted": 0, "angle_from_the_leaving_atom": 103}, {"atoms": "Si2–C4", "group": "CH₂(Si)", "length_ang": 1.844, "bond_order": 0.77, "charge": -1.15, "angle_from_the_leaving_atom": 112}], "highest_filled_eV": -10.76, "lowest_empty_eV": 0.75}, "etchant_with_its_waters": {"molecules": "HF + 3 H₂O", "highest_filled_eV": -11.694}}, "mechanism": "associative: the centre takes a new group, and the bond breaks afterwards", "lowest_path_found": [{"point": "the reactants' complex", "molecules": "Si₃CH₁₀O₃ + HF + 3 H₂O", "free_energy_at_25_C_kJ_per_mol": {"ωB97M-V": 20.8, "PBE0-D3(BJ)": 15.3, "r²SCAN-D4": 11.2, "LC-ωPBE-D3(BJ)": 20.7, "ωB97M-V in C-PCM": 24.4}, "energy_without_thermal_terms_by_ωB97M-V_kJ_per_mol": -36.0, "centre": "Si2", "centre's_charge": 1.83, "centre's_neighbours": [{"atoms": "Si2–O6", "group": "O(Si), which leaves", "length_ang": 1.637, "bond_order": 0.71, "charge": -1.02, "hydrogen_bonds_accepted": 0}, {"atoms": "Si2–O1", "group": "OH", "length_ang": 1.641, "bond_order": 0.77, "charge": -0.93, "hydrogen_bonds_accepted": 0, "angle_from_the_leaving_atom": 111}, {"atoms": "Si2–O3", "group": "OH", "length_ang": 1.65, "bond_order": 0.74, "charge": -0.9, "hydrogen_bonds_accepted": 1, "angle_from_the_leaving_atom": 105}, {"atoms": "Si2–C4", "group": "CH₂(Si)", "length_ang": 1.844, "bond_order": 0.78, "charge": -1.13, "angle_from_the_leaving_atom": 109}]}, {"point": "saddle 1", "what": "Between the two ends of its descents, Si2–F8 forms, H24 moves from O11 to O9 and H27 moves from F8 to O11.", "unstable_mode_per_cm": "441i", "that_mode_mostly_changes": ["O9–H24", "O11–H24"], "free_energy_at_25_C_kJ_per_mol": {"ωB97M-V": 61.4, "PBE0-D3(BJ)": 62.0, "r²SCAN-D4": 51.3, "LC-ωPBE-D3(BJ)": 63.3, "ωB97M-V in C-PCM": 73.7}, "energy_without_thermal_terms_by_ωB97M-V_kJ_per_mol": -1.4, "centre": "Si2", "centre's_charge": 1.79, "centre's_neighbours": [{"atoms": "Si2–O6", "group": "O(Si), which leaves", "length_ang": 1.721, "bond_order": 0.58, "charge": -1.04, "hydrogen_bonds_accepted": 0}, {"atoms": "Si2–O1", "group": "OH", "length_ang": 1.683, "bond_order": 0.7, "charge": -0.9, "hydrogen_bonds_accepted": 0, "angle_from_the_leaving_atom": 92}, {"atoms": "Si2–O3", "group": "OH", "length_ang": 1.693, "bond_order": 0.68, "charge": -0.87, "hydrogen_bonds_accepted": 1, "angle_from_the_leaving_atom": 92}, {"atoms": "Si2–C4", "group": "CH₂(Si)", "length_ang": 1.87, "bond_order": 0.75, "charge": -1.11, "angle_from_the_leaving_atom": 97}, {"atoms": "Si2–F8", "group": "F", "length_ang": 1.927, "bond_order": 0.34, "charge": -0.63, "hydrogen_bonds_accepted": 1, "angle_from_the_leaving_atom": 175}], "other_changing_bonds": [{"atoms": "F8–H27", "length_ang": 1.505, "bond_order": 0.16}, {"atoms": "O9–H24", "length_ang": 1.24, "bond_order": 0.39}, {"atoms": "O11–H24", "length_ang": 1.179, "bond_order": 0.45}]}, {"point": "intermediate 1", "what": "an adduct", "molecules": "Si₃CH₁₀O₃F⁻ + H₃O⁺ + 2 H₂O", "free_energy_at_25_C_kJ_per_mol": {"ωB97M-V": 60.5, "PBE0-D3(BJ)": 61.5, "r²SCAN-D4": 52.2, "LC-ωPBE-D3(BJ)": 65.1, "ωB97M-V in C-PCM": 69.0}, "energy_without_thermal_terms_by_ωB97M-V_kJ_per_mol": -15.5, "centre": "Si2", "centre's_charge": 1.8, "centre's_neighbours": [{"atoms": "Si2–O6", "group": "O(Si), which leaves", "length_ang": 1.743, "bond_order": 0.56, "charge": -1.05, "hydrogen_bonds_accepted": 0}, {"atoms": "Si2–O1", "group": "OH", "length_ang": 1.704, "bond_order": 0.66, "charge": -0.87, "hydrogen_bonds_accepted": 1, "angle_from_the_leaving_atom": 91}, {"atoms": "Si2–O3", "group": "OH", "length_ang": 1.715, "bond_order": 0.65, "charge": -0.84, "hydrogen_bonds_accepted": 1, "angle_from_the_leaving_atom": 91}, {"atoms": "Si2–C4", "group": "CH₂(Si)", "length_ang": 1.874, "bond_order": 0.75, "charge": -1.1, "angle_from_the_leaving_atom": 95}, {"atoms": "Si2–F8", "group": "F", "length_ang": 1.802, "bond_order": 0.42, "charge": -0.64, "hydrogen_bonds_accepted": 1, "angle_from_the_leaving_atom": 175}]}, {"point": "saddle 2", "what": "Between the two ends of its descents, H23 moves from O9 to O6.", "unstable_mode_per_cm": "557i", "that_mode_mostly_changes": ["O6–H23", "O9–H23"], "free_energy_at_25_C_kJ_per_mol": {"ωB97M-V": 50.1, "PBE0-D3(BJ)": 52.2, "r²SCAN-D4": 44.9, "LC-ωPBE-D3(BJ)": 51.8, "ωB97M-V in C-PCM": 54.3}, "energy_without_thermal_terms_by_ωB97M-V_kJ_per_mol": -13.5, "note": "By ωB97M-V, with the thermal terms, it lies under a neighbouring minimum, and so is no barrier from that side.", "centre": "Si2", "centre's_charge": 1.82, "centre's_neighbours": [{"atoms": "Si2–O6", "group": "O(Si), which leaves", "length_ang": 1.877, "bond_order": 0.41, "charge": -0.92, "hydrogen_bonds_accepted": 1}, {"atoms": "Si2–O1", "group": "OH", "length_ang": 1.692, "bond_order": 0.68, "charge": -0.87, "hydrogen_bonds_accepted": 1, "angle_from_the_leaving_atom": 87}, {"atoms": "Si2–O3", "group": "OH", "length_ang": 1.679, "bond_order": 0.7, "charge": -0.89, "hydrogen_bonds_accepted": 0, "angle_from_the_leaving_atom": 85}, {"atoms": "Si2–C4", "group": "CH₂(Si)", "length_ang": 1.87, "bond_order": 0.74, "charge": -1.12, "angle_from_the_leaving_atom": 91}, {"atoms": "Si2–F8", "group": "F", "length_ang": 1.735, "bond_order": 0.49, "charge": -0.66, "hydrogen_bonds_accepted": 0, "angle_from_the_leaving_atom": 174}], "other_changing_bonds": [{"atoms": "O6–H23", "length_ang": 1.211, "bond_order": 0.41}, {"atoms": "O9–H23", "length_ang": 1.203, "bond_order": 0.42}]}, {"point": "intermediate 2", "what": "an adduct", "molecules": "Si₃CH₁₁O₃F + 3 H₂O", "free_energy_at_25_C_kJ_per_mol": {"ωB97M-V": 43.9, "PBE0-D3(BJ)": 49.2, "r²SCAN-D4": 44.5, "LC-ωPBE-D3(BJ)": 47.5, "ωB97M-V in C-PCM": 43.3}, "energy_without_thermal_terms_by_ωB97M-V_kJ_per_mol": -23.7, "centre": "Si2", "centre's_charge": 1.83, "centre's_neighbours": [{"atoms": "Si2–O6", "group": "OH(Si), which leaves", "length_ang": 1.974, "bond_order": 0.33, "charge": -0.85, "hydrogen_bonds_accepted": 0}, {"atoms": "Si2–O1", "group": "OH", "length_ang": 1.671, "bond_order": 0.7, "charge": -0.89, "hydrogen_bonds_accepted": 0, "angle_from_the_leaving_atom": 82}, {"atoms": "Si2–O3", "group": "OH", "length_ang": 1.677, "bond_order": 0.7, "charge": -0.87, "hydrogen_bonds_accepted": 1, "angle_from_the_leaving_atom": 85}, {"atoms": "Si2–C4", "group": "CH₂(Si)", "length_ang": 1.862, "bond_order": 0.76, "charge": -1.12, "angle_from_the_leaving_atom": 89}, {"atoms": "Si2–F8", "group": "F", "length_ang": 1.703, "bond_order": 0.52, "charge": -0.64, "hydrogen_bonds_accepted": 0, "angle_from_the_leaving_atom": 174}]}, {"point": "saddle 3", "what": "Between the two ends of its descents, Si2–O6 breaks.", "unstable_mode_per_cm": "87i", "that_mode_mostly_changes": ["Si2–O6"], "free_energy_at_25_C_kJ_per_mol": {"ωB97M-V": 40.5, "PBE0-D3(BJ)": 48.5, "r²SCAN-D4": 43.4, "LC-ωPBE-D3(BJ)": 48.3, "ωB97M-V in C-PCM": 39.0}, "energy_without_thermal_terms_by_ωB97M-V_kJ_per_mol": -17.7, "note": "By ωB97M-V, with the thermal terms, it lies under a neighbouring minimum, and so is no barrier from that side.", "centre": "Si2", "centre's_charge": 1.87, "centre's_neighbours": [{"atoms": "Si2–O6", "group": "OH(Si), which leaves", "length_ang": 2.416, "bond_order": 0.14, "charge": -0.89, "hydrogen_bonds_accepted": 0}, {"atoms": "Si2–O1", "group": "OH", "length_ang": 1.649, "bond_order": 0.74, "charge": -0.89, "hydrogen_bonds_accepted": 0, "angle_from_the_leaving_atom": 76}, {"atoms": "Si2–O3", "group": "OH", "length_ang": 1.659, "bond_order": 0.72, "charge": -0.87, "hydrogen_bonds_accepted": 1, "angle_from_the_leaving_atom": 80}, {"atoms": "Si2–C4", "group": "CH₂(Si)", "length_ang": 1.847, "bond_order": 0.79, "charge": -1.13, "angle_from_the_leaving_atom": 82}, {"atoms": "Si2–F8", "group": "F", "length_ang": 1.655, "bond_order": 0.58, "charge": -0.61, "hydrogen_bonds_accepted": 0, "angle_from_the_leaving_atom": 175}], "other_imaginary_modes_counted_as_real_per_cm": ["9i"]}, {"point": "the products' complex", "molecules": "Si₂CH₇O₂F + SiH₄O + 3 H₂O", "free_energy_at_25_C_kJ_per_mol": {"ωB97M-V": 12.7, "PBE0-D3(BJ)": 10.7, "r²SCAN-D4": 9.6, "LC-ωPBE-D3(BJ)": 17.8, "ωB97M-V in C-PCM": 12.3}, "energy_without_thermal_terms_by_ωB97M-V_kJ_per_mol": -48.3, "centre": "Si2", "centre's_charge": 1.89, "centre's_neighbours": [{"atoms": "Si2–O6", "group": "OH(Si), which leaves", "length_ang": 3.81, "bond_order": 0, "charge": -0.9, "hydrogen_bonds_accepted": 1}, {"atoms": "Si2–O1", "group": "OH", "length_ang": 1.639, "bond_order": 0.75, "charge": -0.9, "hydrogen_bonds_accepted": 1}, {"atoms": "Si2–O3", "group": "OH", "length_ang": 1.624, "bond_order": 0.82, "charge": -0.93, "hydrogen_bonds_accepted": 0}, {"atoms": "Si2–C4", "group": "CH₂(Si)", "length_ang": 1.836, "bond_order": 0.8, "charge": -1.14}, {"atoms": "Si2–F8", "group": "F", "length_ang": 1.629, "bond_order": 0.6, "charge": -0.59, "hydrogen_bonds_accepted": 0}]}], "barrier": {"at_25_C_kJ_per_mol": {"ωB97M-V": 61.4, "PBE0-D3(BJ)": 62.0, "r²SCAN-D4": 52.2, "LC-ωPBE-D3(BJ)": 65.1, "ωB97M-V in C-PCM": 73.7}, "range_over_the_methods_kJ_per_mol": 21.5, "that_range_as_percent_of_ωB97M-V's_barrier": 35, "by_ωB97M-V_it_runs": "from the separate reactants to saddle 1", "its_parts_by_ωB97M-V_kJ_per_mol": {"energy_in_a_vacuum": 30.3, "the_continuum": -31.7, "zero_point_energy": 6.4, "thermal_enthalpy": -3.6, "minus_T_times_entropy": 60.0}, "the_same_rise_by_the_structures'_B3LYP-D4_kJ_per_mol": 72.8}, "rates": [{"celsius": 25, "barrier_by_ωB97M-V_kJ_per_mol": 61.4, "log10_of_the_rate_per_second_with_1_mol_per_L_of_etchant": {"ωB97M-V": 2.0, "PBE0-D3(BJ)": 1.9, "r²SCAN-D4": 3.7, "LC-ωPBE-D3(BJ)": 1.4, "ωB97M-V in C-PCM": -0.1}, "log10_of_the_dilute_rate_constant_from_the_separate_reactants_by_ωB97M-V_L_per_mol_s": 2.0}, {"celsius": 80, "barrier_by_ωB97M-V_kJ_per_mol": 72.8, "log10_of_the_rate_per_second_with_1_mol_per_L_of_etchant": {"ωB97M-V": 2.1, "PBE0-D3(BJ)": 2.0, "r²SCAN-D4": 3.5, "LC-ωPBE-D3(BJ)": 1.5, "ωB97M-V in C-PCM": 0.3}}], "another_path": {"mechanism": "associative: the centre takes a new group, and the bond breaks afterwards", "points": ["the reactants' complex", {"point": "saddle 4", "what": "Between the two ends of its descents, Si2–F8 forms, H22 moves from F8 to O9, H24 moves from O9 to O10 and H25 moves from O10 to O3.", "unstable_mode_per_cm": "375i", "that_mode_mostly_changes": ["O10–H24", "O9–H24"], "free_energy_at_25_C_kJ_per_mol": {"ωB97M-V": 67.1, "PBE0-D3(BJ)": 69.2, "r²SCAN-D4": 57.5, "LC-ωPBE-D3(BJ)": 70.0, "ωB97M-V in C-PCM": 76.8}, "energy_without_thermal_terms_by_ωB97M-V_kJ_per_mol": 8.7, "centre": "Si2", "centre's_charge": 1.8, "centre's_neighbours": [{"atoms": "Si2–O6", "group": "O(Si), which leaves", "length_ang": 1.734, "bond_order": 0.57, "charge": -1.05, "hydrogen_bonds_accepted": 0}, {"atoms": "Si2–O1", "group": "OH", "length_ang": 1.685, "bond_order": 0.7, "charge": -0.91, "hydrogen_bonds_accepted": 0, "angle_from_the_leaving_atom": 92}, {"atoms": "Si2–O3", "group": "OH", "length_ang": 1.69, "bond_order": 0.68, "charge": -0.86, "hydrogen_bonds_accepted": 1, "angle_from_the_leaving_atom": 94}, {"atoms": "Si2–C4", "group": "CH₂(Si)", "length_ang": 1.875, "bond_order": 0.74, "charge": -1.11, "angle_from_the_leaving_atom": 95}, {"atoms": "Si2–F8", "group": "F", "length_ang": 1.893, "bond_order": 0.35, "charge": -0.63, "hydrogen_bonds_accepted": 1, "angle_from_the_leaving_atom": 176}], "other_changing_bonds": [{"atoms": "O3–H25", "length_ang": 1.578, "bond_order": 0.16}, {"atoms": "F8–H22", "length_ang": 1.489, "bond_order": 0.16}, {"atoms": "O9–H24", "length_ang": 1.158, "bond_order": 0.47}, {"atoms": "O10–H24", "length_ang": 1.267, "bond_order": 0.37}]}, {"point": "intermediate 3", "what": "an adduct", "molecules": "Si₃CH₁₁O₃F + 3 H₂O", "free_energy_at_25_C_kJ_per_mol": {"ωB97M-V": 25.5, "PBE0-D3(BJ)": 32.3, "r²SCAN-D4": 26.4, "LC-ωPBE-D3(BJ)": 30.5, "ωB97M-V in C-PCM": 25.8}, "energy_without_thermal_terms_by_ωB97M-V_kJ_per_mol": -38.0, "centre": "Si2", "centre's_charge": 1.82, "centre's_neighbours": [{"atoms": "Si2–O6", "group": "O(Si), which leaves", "length_ang": 1.663, "bond_order": 0.69, "charge": -1.02, "hydrogen_bonds_accepted": 0}, {"atoms": "Si2–O1", "group": "OH₂", "length_ang": 1.937, "bond_order": 0.37, "charge": -0.72, "hydrogen_bonds_accepted": 0, "angle_from_the_leaving_atom": 85}, {"atoms": "Si2–O3", "group": "OH", "length_ang": 1.683, "bond_order": 0.7, "charge": -0.87, "hydrogen_bonds_accepted": 1, "angle_from_the_leaving_atom": 118}, {"atoms": "Si2–C4", "group": "CH₂(Si)", "length_ang": 1.864, "bond_order": 0.77, "charge": -1.11, "angle_from_the_leaving_atom": 120}, {"atoms": "Si2–F8", "group": "F", "length_ang": 1.721, "bond_order": 0.49, "charge": -0.64, "hydrogen_bonds_accepted": 0, "angle_from_the_leaving_atom": 93}], "imaginary_modes_counted_as_real_per_cm": ["21i"]}, {"point": "saddle 5", "what": "Between the two ends of its descents, H26 moves from O1 to O10.", "unstable_mode_per_cm": "412i", "that_mode_mostly_changes": ["O10–H26", "O1–H26"], "free_energy_at_25_C_kJ_per_mol": {"ωB97M-V": 51.4, "PBE0-D3(BJ)": 51.4, "r²SCAN-D4": 42.5, "LC-ωPBE-D3(BJ)": 51.6, "ωB97M-V in C-PCM": 52.1}, "energy_without_thermal_terms_by_ωB97M-V_kJ_per_mol": -7.2, "note": "By ωB97M-V, with the thermal terms, it lies under a neighbouring minimum, and so is no barrier from that side.", "centre": "Si2", "centre's_charge": 1.83, "centre's_neighbours": [{"atoms": "Si2–O6", "group": "O(Si), which leaves", "length_ang": 1.725, "bond_order": 0.56, "charge": -1.04, "hydrogen_bonds_accepted": 0}, {"atoms": "Si2–O1", "group": "OH₂", "length_ang": 1.75, "bond_order": 0.56, "charge": -0.75, "hydrogen_bonds_accepted": 0, "angle_from_the_leaving_atom": 86}, {"atoms": "Si2–O3", "group": "OH", "length_ang": 1.692, "bond_order": 0.69, "charge": -0.87, "hydrogen_bonds_accepted": 1, "angle_from_the_leaving_atom": 91}, {"atoms": "Si2–C4", "group": "CH₂(Si)", "length_ang": 1.875, "bond_order": 0.74, "charge": -1.11, "angle_from_the_leaving_atom": 96}, {"atoms": "Si2–F8", "group": "F", "length_ang": 1.756, "bond_order": 0.46, "charge": -0.67, "hydrogen_bonds_accepted": 0, "angle_from_the_leaving_atom": 170}], "other_changing_bonds": [{"atoms": "O1–H26", "length_ang": 1.196, "bond_order": 0.42}, {"atoms": "O10–H26", "length_ang": 1.211, "bond_order": 0.41}], "other_imaginary_modes_counted_as_real_per_cm": ["13i"]}, "intermediate 1", "saddle 2", "intermediate 2", "saddle 3", "the products' complex"], "barrier_at_25_C_kJ_per_mol": {"ωB97M-V": 67.1, "PBE0-D3(BJ)": 69.2, "r²SCAN-D4": 57.5, "LC-ωPBE-D3(BJ)": 70.0, "ωB97M-V in C-PCM": 76.8}}, "net_reaction": {"about": "That bond's reaction with the neutral reagent, between separate molecules in the continuum with no explicit water, each at 1 mol/L but for water, which is pure. Against eight measured equilibria, ωB97M-V's net reactions are 28 kJ/mol (109%) too favourable for the four in which HF replaces a borate's OH, and 6 (47%) off on average for the rest. Against the NBS tables (Wagman et al., J. Phys. Chem. Ref. Data 11, Suppl. 2, 1982), ωB97M-V in SMD hydrates a lone HF 14 kJ/mol (43%) too weakly, and a water 4 kJ/mol (16%) too strongly, which by itself makes the side with HF too high.", "smiles": "F + O[Si](O)(C[SiH3])O[SiH3] >> O[SiH3] + O[Si](O)(F)C[SiH3]", "free_energy_at_25_C_kJ_per_mol": {"ωB97M-V": -32.7, "PBE0-D3(BJ)": -29.9, "r²SCAN-D4": -35.2, "LC-ωPBE-D3(BJ)": -28.5, "CCSD(T)": -30.5, "ωB97M-V in C-PCM": -30.2}, "energy_without_thermal_terms_by_ωB97M-V_kJ_per_mol": -24.3}, "other_saddles_or_held_points": {"about": "These are the structures' own B3LYP-D4 energies, with no thermal terms, above the reactants' complex. None is on the paths above.", "list": [{"between": ["the reactants' complex", "intermediate 2"], "is_a_saddle": true, "energy_kJ_per_mol": 72.6, "changing_bonds_ang": ["Si–F 2.34", "F–H 1.85", "O–H 1.34", "O–H 1.11"]}]}, "starts_in_the_search": 9607, "series": ["Si(OH)₂R–OSiH₃, in which what changes is the group R on the centre", "Si(CH₂SiH₃)(OH)₂–OSiH₃ with each etchant"], "structures_ang": {"the separate cluster": ["O -1.014 1.375 -1.493", "Si -0.791 0.873 0.060", "O -1.756 1.722 1.092", "C -1.087 -0.947 0.074", "Si -0.085 -1.966 -1.141", "O 0.716 1.238 0.562", "Si 2.195 0.814 1.136", "H -0.946 2.319 -1.699", "H -2.714 1.701 0.945", "H -0.874 -1.316 1.093", "H -2.158 -1.138 -0.118", "H 1.363 -1.646 -1.023", "H -0.506 -1.691 -2.538", "H -0.257 -3.418 -0.878", "H 2.598 1.795 2.171", "H 2.138 -0.544 1.731", "H 3.178 0.829 0.027"], "the reactants' complex": ["O 0.126 -0.852 -1.322", "Si -0.585 -0.719 0.152", "O -1.437 0.691 0.239", "C -1.621 -2.216 0.444", "Si -0.745 -3.874 0.426", "O 0.531 -0.618 1.345", "Si 2.083 -0.373 1.821", "F 0.786 1.503 -2.475", "O 1.766 2.780 -0.761", "O 0.089 2.740 1.240", "O -1.897 1.958 -2.076", "H 0.434 -0.035 -1.774", "H -2.441 1.491 -2.730", "H -2.427 -2.241 -0.312", "H -2.110 -2.104 1.428", "H -1.697 -4.973 0.736", "H 0.343 -3.909 1.437", "H -0.146 -4.147 -0.906", "H 2.843 0.343 0.767", "H 2.079 0.434 3.063", "H 2.730 -1.681 2.086", "H 1.266 2.106 -1.662", "H 1.134 2.792 0.033", "H 2.580 2.345 -0.455", "H -0.545 2.033 0.965", "H -0.437 3.553 1.298", "H -1.726 1.116 -0.615", "H -0.974 1.859 -2.393"], "saddle 1": ["O 0.533 0.726 -0.671", "Si 0.303 -0.158 0.742", "O -1.055 -1.159 0.882", "C 1.312 0.233 2.268", "Si 2.733 1.398 1.938", "O 1.276 -1.459 0.174", "Si 2.021 -1.865 -1.213", "F -0.894 1.264 1.249", "O -2.645 0.492 -2.260", "O -1.993 -1.933 -1.552", "O -2.856 1.802 -0.238", "H 0.079 1.579 -0.689", "H -1.825 -0.711 1.263", "H 0.690 0.678 3.060", "H 1.743 -0.704 2.657", "H 3.543 1.630 3.166", "H 3.649 0.856 0.899", "H 2.252 2.725 1.469", "H 3.058 -0.879 -1.617", "H 2.691 -3.178 -1.016", "H 1.064 -2.011 -2.346", "H -1.930 0.866 -2.801", "H -2.369 -0.459 -2.033", "H -2.746 1.153 -1.216", "H -1.614 -1.758 -0.652", "H -1.254 -2.278 -2.077", "H -2.087 1.595 0.394", "H -3.679 1.555 0.218"], "intermediate 1": ["O -0.212 -0.494 -0.939", "Si 0.419 0.591 0.214", "O -0.068 0.365 1.843", "C 1.766 1.816 -0.226", "Si 2.204 1.820 -2.041", "O -0.899 1.697 -0.067", "Si -2.201 1.797 -1.035", "F 1.672 -0.656 0.563", "O -2.192 -2.130 0.119", "O -0.888 -2.027 2.332", "O 1.381 -3.034 1.718", "H 0.380 -1.239 -1.119", "H -0.793 0.968 2.071", "H 2.691 1.600 0.333", "H 1.438 2.836 0.031", "H 1.033 2.184 -2.882", "H 3.286 2.800 -2.337", "H 2.682 0.484 -2.487", "H -3.185 0.708 -0.779", "H -2.883 3.092 -0.772", "H -1.847 1.754 -2.479", "H 1.610 -2.213 1.217", "H -3.057 -1.689 0.140", "H -1.595 -1.507 -0.364", "H -1.495 -2.154 1.512", "H -0.571 -1.054 2.240", "H 1.358 -3.745 1.058", "H -0.035 -2.568 2.138"], "saddle 2": ["O 0.031 -1.394 1.984", "Si 1.020 -0.225 1.266", "O 2.596 -0.606 0.827", "C 0.257 1.413 0.788", "Si 1.245 2.416 -0.438", "O 0.558 -0.976 -0.392", "Si 1.554 -1.854 -1.399", "F 1.553 0.321 2.824", "O -1.749 -0.833 -1.085", "O -2.269 1.669 -1.856", "O -2.624 -1.493 1.317", "H 0.062 -1.351 2.952", "H 3.258 -0.425 1.509", "H -0.732 1.240 0.337", "H 0.105 2.035 1.685", "H 1.443 1.686 -1.717", "H 0.559 3.698 -0.758", "H 2.590 2.757 0.101", "H 2.141 -3.025 -0.710", "H 0.668 -2.340 -2.486", "H 2.618 -1.022 -2.002", "H -1.985 0.105 -1.339", "H -0.594 -0.878 -0.751", "H -2.245 -1.062 -0.245", "H -3.119 1.778 -2.312", "H -2.303 2.294 -1.115", "H -1.683 -1.528 1.623", "H -2.953 -2.401 1.391"], "intermediate 2": ["O 0.066 0.289 2.383", "Si 1.001 0.657 1.048", "O 1.872 -0.568 0.302", "C 0.740 2.260 0.137", "Si -0.587 3.352 0.873", "O -0.553 -0.108 0.101", "Si -1.852 -0.936 0.782", "F 2.325 1.180 1.983", "O 1.103 -3.094 -0.415", "O -0.487 -0.084 -2.442", "O -0.121 -2.718 -2.818", "H 0.487 0.446 3.240", "H 2.813 -0.574 0.533", "H 0.462 2.068 -0.912", "H 1.682 2.833 0.132", "H -1.915 2.687 0.843", "H -0.276 3.692 2.288", "H -0.703 4.630 0.119", "H -2.685 -0.030 1.596", "H -2.633 -1.419 -0.382", "H -1.379 -2.091 1.572", "H -0.509 -0.073 -0.930", "H 0.548 -3.452 0.294", "H 1.348 -2.183 -0.118", "H -0.344 -1.044 -2.673", "H 0.297 0.386 -2.767", "H -0.974 -3.177 -2.833", "H 0.275 -2.929 -1.932"], "saddle 3": ["O 0.177 0.275 2.350", "Si 1.204 0.769 1.157", "O 1.916 -0.452 0.288", "C 0.783 2.313 0.236", "Si -0.595 3.360 0.959", "O -0.712 -0.079 -0.046", "Si -1.947 -0.927 0.657", "F 2.496 1.247 2.074", "O 1.083 -3.018 -0.313", "O -0.478 -0.154 -2.672", "O -0.125 -2.844 -2.756", "H 0.541 0.247 3.247", "H 2.873 -0.546 0.419", "H 0.513 2.071 -0.803", "H 1.693 2.937 0.202", "H -1.898 2.652 0.924", "H -0.297 3.720 2.370", "H -0.735 4.623 0.187", "H -2.715 -0.057 1.576", "H -2.848 -1.405 -0.424", "H -1.437 -2.103 1.401", "H -0.622 -0.076 -1.045", "H 0.521 -3.342 0.407", "H 1.316 -2.094 -0.061", "H -0.331 -1.129 -2.796", "H 0.345 0.268 -2.963", "H -0.987 -3.285 -2.723", "H 0.265 -2.969 -1.853"], "the products' complex": ["O -0.508 -0.767 0.309", "Si -1.634 -0.399 -0.823", "O -1.111 -0.659 -2.338", "C -2.209 1.326 -0.575", "Si -2.801 1.805 1.141", "O 1.486 0.960 0.889", "Si 1.373 2.432 1.639", "F -2.892 -1.402 -0.566", "O 0.459 -2.790 -2.685", "O 1.290 -2.689 -0.070", "O 3.344 -1.022 0.487", "H 0.092 -1.560 0.201", "H -0.526 -1.447 -2.530", "H -3.028 1.528 -1.288", "H -1.377 2.000 -0.846", "H -1.723 1.610 2.144", "H -3.206 3.233 1.165", "H -3.967 0.978 1.547", "H 0.956 2.291 3.056", "H 2.728 3.025 1.574", "H 0.401 3.309 0.939", "H 3.894 -0.812 -0.284", "H 0.686 0.398 0.732", "H 0.866 -2.845 -1.787", "H 1.312 -3.470 0.505", "H 1.199 -2.645 -3.294", "H 2.784 -0.222 0.630", "H 2.115 -2.168 0.128"], "saddle 4": ["O -0.937 -1.715 -1.068", "Si -0.170 -0.420 -0.310", "O -1.079 0.599 0.686", "C 1.542 0.136 -0.833", "Si 2.359 -1.025 -2.044", "O 0.374 -1.430 0.989", "Si -0.016 -2.897 1.573", "F -0.873 0.606 -1.738", "O -0.704 3.093 -1.873", "O -1.083 3.184 0.509", "O -1.267 0.154 3.401", "H -1.402 -1.462 -1.877", "H -1.074 0.350 1.640", "H 2.190 0.184 0.058", "H 1.521 1.137 -1.291", "H 1.594 -1.113 -3.317", "H 2.470 -2.400 -1.488", "H 3.737 -0.576 -2.388", "H -1.478 -3.050 1.813", "H 0.414 -4.000 0.671", "H 0.678 -3.084 2.876", "H -0.725 2.075 -1.930", "H 0.197 3.378 -2.103", "H -0.880 3.253 -0.739", "H -1.125 2.176 0.644", "H -1.964 3.534 0.722", "H -1.871 -0.578 3.601", "H -0.430 -0.106 3.818"], "intermediate 3": ["O 0.238 1.062 0.603", "Si -0.124 -0.795 0.186", "O -1.732 -0.456 0.549", "C 1.090 -1.292 1.510", "Si 2.857 -1.386 0.902", "O 0.420 -0.403 -1.336", "Si 0.432 -1.140 -2.805", "F -0.501 -2.410 -0.271", "O -3.017 1.440 -1.012", "O -0.672 2.806 -1.171", "O -0.649 1.908 2.971", "H -0.087 1.380 1.492", "H -2.301 -1.239 0.495", "H 0.822 -2.287 1.901", "H 1.070 -0.582 2.352", "H 3.770 -1.841 1.986", "H 3.339 -0.062 0.432", "H 2.984 -2.346 -0.226", "H -0.941 -1.507 -3.233", "H 1.282 -2.356 -2.796", "H 0.994 -0.168 -3.774", "H -2.609 0.735 -0.454", "H -1.566 2.385 -1.260", "H -3.306 0.986 -1.819", "H -0.251 2.699 -2.038", "H -0.059 1.734 -0.083", "H -1.456 1.426 3.212", "H -0.024 1.712 3.688"], "saddle 5": ["O 0.403 -0.385 -1.634", "Si -0.596 -1.077 -0.376", "O 0.114 -2.066 0.798", "C -2.449 -0.802 -0.460", "Si -2.961 0.431 -1.766", "O -0.231 0.337 0.541", "Si -0.523 1.093 1.943", "F -0.698 -2.466 -1.446", "O 2.408 -1.122 1.932", "O 1.895 1.495 -1.450", "O 3.264 1.137 0.722", "H 0.570 -0.931 -2.418", "H 0.148 -3.002 0.551", "H -2.980 -1.745 -0.667", "H -2.817 -0.413 0.504", "H -4.436 0.638 -1.769", "H -2.575 -0.032 -3.127", "H -2.327 1.756 -1.543", "H -0.471 0.167 3.107", "H 0.492 2.159 2.151", "H -1.867 1.735 1.942", "H 1.587 -1.497 1.523", "H 3.062 -1.835 1.893", "H 2.945 0.307 1.171", "H 2.423 1.391 -0.584", "H 1.125 0.563 -1.534", "H 1.385 2.318 -1.369", "H 3.109 1.847 1.364"]}, "run_times": ["search by a learned potential (OrbMol-v2) plus a model of solvation (28 atoms): 838 s on 32 vCPUs (AMD EPYC).", "convergence of saddles, with the descents to their ends, by B3LYP-D4 in C-PCM water, in PySCF, 6 runs (28 atoms): 491 to 942 s each on 8 vCPUs (AMD EPYC, Intel Xeon).", "relaxation of the lowest candidates by B3LYP-D4 in C-PCM water, in PySCF, 6 runs (17 to 28 atoms): 210 to 572 s each on 8 vCPUs (AMD EPYC, Intel Xeon).", "vibrations by B3LYP-D4 in C-PCM water, in PySCF, 11 runs (17 to 28 atoms): 221 to 1,282 s each on 16 vCPUs (AMD EPYC, Intel Xeon).", "def2-TZVPD single points in PySCF, in four functionals in SMD water, and in ωB97M-V also in C-PCM and a vacuum, 17 runs (2 to 28 atoms): 11 to 1,554 s each on 4 vCPUs (AMD EPYC).", "search by a learned potential (OrbMol-v2) plus a model of solvation, 3 runs (11 to 17 atoms): 39 to 238 s each on 16 vCPUs (AMD EPYC).", "relaxation of the lowest candidates by B3LYP-D4 in C-PCM water, in PySCF, 4 runs (2 to 13 atoms): 12 to 165 s each on 4 vCPUs (AMD EPYC).", "vibrations by B3LYP-D4 in C-PCM water, in PySCF, 4 runs (2 to 13 atoms): 7 to 311 s each on 4 vCPUs (AMD EPYC).", "search by a learned potential (OrbMol-v2) plus a model of solvation, 2 runs (2 to 6 atoms): 11 to 18 s each on 4 vCPUs (AMD EPYC)."]}